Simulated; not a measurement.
{"formula": "Li5FeBr8", "space_group": "Cmmm", "property": "magnetocrystalline anisotropy and orbital moments", "method": {"name": "r²SCAN with spin–orbit coupling, in the projected form, by second variation", "program": "dft", "known_error": "On insulators with first-row d³ or high-spin d⁵ ions in our tests, it missed the measured anisotropy by up to 0.35 meV per magnetic atom. On eight of those in the DFT code, second variation missed by up to 0.13 meV, which was half of that crystal's measured value, and gave the wrong sign for one with a tiny anisotropy. r²SCAN has no unique form for spins that can tilt. On 60 random magnets with small cells, in the DFT code but with older PAW data and coarser k-meshes, the spin–orbit part in its multicollinear form, which we trust less, differed from the projected form's by a median of 21%, and had the other sign for 6. In the projected form, second variation came within 10% of self-consistent runs for 56 of the 58 of those that had both."}, "notes": ["These values belong to the calculated collinear order, which may well not be the real one, and another order would have others.", "In the calculated order, spins are opposed in half of the Fe–Fe pairs at 6.68 Å and in all at 7.73 Å. The real crystal's pattern can be another.", "The anisotropy is for 0 K, and includes the dipolar energy. We haven't tested the orbital moments against measurements.", "An element's sites are numbered as they come in the structure.", "The remaining notes are on the crystal's structure and ground state.", "In our tests on five chlorides and bromides, the gap in r²SCAN with a U was up to 1.5 eV too narrow.", "r²SCAN+U can choose the wrong magnetic order, or give one to a crystal that really has none."], "caution": "Some of these results are doubtful; see the notes after them.", "structure": {"cell": {"a": 7.752, "b": 10.878, "c": 7.729}, "sites": [["Li", "2a", 0, 0, 0], ["Li", "8m", 0.25, 0.25, 0.2333], ["Fe", "2d", 0, 0, 0.5], ["Br", "4i", 0, 0.2505, 0], ["Br", "4j", 0, 0.2368, 0.5], ["Br", "8o", 0.2345, 0, 0.2654]], "relaxed_in": "r²SCAN+U (U = 2.5 eV on Fe)", "starting_structure": "a guess, made by putting other elements into a structure that a learned potential had relaxed, and scaling its cell"}, "values": {"anisotropy_constant_MJ_per_m3": 0.076, "anisotropy_energy_meV_per_magnetic_atom": 0.15, "easy_axis": "[0.35 1 0]", "hard_axis": "[1 −0.18 0]", "direction_is_clear_of_the_known_error": false, "orbital_moments_μB": {"spins along [0.35 1 0]": {"Fe": 0.07, "Br2": 0.004, "Br3": 0.012}, "spins along c": {"Fe": 0.062, "Br2": 0.011, "Br3": 0.008}}}, "ground_state": {"method": "r²SCAN+U", "program": "dft", "energy_above_hull_meV_per_atom": 4, "magnetic_order": "antiferromagnetic"}, "notes_on_the_results": {"notes": ["Spin–orbit coupling is added to the collinear state by second variation. In r²SCAN the spin moments within atomic spheres are Fe ±3.97, Br2 ±0.10, Br3 ±0.11 μB. This calculation leaves out the U, so its moments and gap differ from the ground state's. Without spin–orbit coupling, and on a rough k-mesh, the gap is about 1.3 eV.", "The easiest direction comes out as [0.35 1 0]. Spins along c cost 0.154 meV per magnetic atom more, and along [1 −0.18 0], the hardest, 0.174. The barrier between the first two is K = 0.076 MJ/m³. In our tests on insulators semilocal functionals have missed by as much as this K, so which direction is easiest is in some doubt. The order has less symmetry than the crystal, and this is for the domain whose spins are reversed by the shortest step along [1 −1 0] and kept by that along [110].", "In meV per magnetic atom, the energy along c less that along [0.35 1 0] is made of +0.146 from spin–orbit coupling in second variation and +0.008 from the dipolar fields between the atoms (without a sample's shape). Half the change in each element's spin–orbit energy is Li +0.000, Fe +0.217, Br −0.065. That splits what two elements cause together equally between them, and would add up to the first part if second order were exact.", "Orbital moments are means over a site's atoms, projected on orthogonalised (Löwdin) atomic orbitals, in second variation, and positive where parallel to the atom's spin.", "The dipolar part is summed over the spin density of the run without spin–orbit coupling. It leaves out each atom's field on itself, taking an atom to be all the points that lie nearest to it.", "In its projected form, r²SCAN sees the spin density only along the direction that is being tested, so a tilt of the spins away from that direction has no exchange field.", "The finest k-mesh has 192 points, with a smearing of 0.05 eV. The directions are compared by their free energies at that smearing. The PAW data and the cutoff, of 561 eV, are the defaults of the DFT code."]}, "run_times": {"this_property": ["r²SCAN single point (28 atoms, 24 k-points, spin-polarised): 35 s on 8 vCPUs (Intel Xeon).", "NumPy and SciPy, dipolar sum over the spin density: 27 s on 8 vCPUs (Intel Xeon).", "r²SCAN single point with force-theorem magnetic anisotropy, continued from the converged state, 2 runs (28 atoms, 24 k-points, spin-polarised): 2.0 min and 6.0 min (192-point k-mesh for the non-self-consistent bands) on 8 vCPUs (Intel Xeon).", "Together these used 72 vCPU-minutes."]}}